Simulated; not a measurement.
{"kind": "a ferroelectric domain wall in a random alloy", "material": "Al₀.₅₀₀Mg₀.₂₅₀Ti₀.₂₅₀N", "phase": "wurtzite (P6₃mc), whose non-polar parent has flat hexagonal layers. That phase is assumed, and needn't be the stable one, nor switch in practice", "condition": "on its own relaxed lattice", "wall": "180° wall on (11-20), the armchair inversion boundary", "method": "Plane-wave PAW DFT at 0 K, with no applied field and no zero-point energy, in the DFT code, whose builds are named with the runs below. The main method is r²SCAN+rVV10, on whose forces the structures were relaxed. The periodic cell has 240 sites and two walls, and is 24 Å long. It holds one random arrangement (number 1), with the guests spread evenly over the planes, and its lattice is the single domain's, relaxed in the host's shape. The wall's energy is the mean of four walls, from two cells in which the domains have changed places, so that the alloy's local preference for either domain cancels. One wall was then put at four places, 1.6 Å apart, which climbing elastic bands join, with the wall held flat, so that all the rows of atoms in one plane reverse together. A wall that moves row by row meets lower barriers. The learned potential PET-MAD proposed starts and steps. It relaxed 6 shaken copies of each single domain, 11 of each place of the wall and several starting paths for each band, and DFT tried the lowest. A copy of a single domain in which a row had reversed wasn't counted, though in a rich alloy one can be lower. The values in r²SCAN, PBEsol, LDA and HSE06 are single points on the main method's structures, stretched as each one's lattice of the pure host is, which tend to agree better than separate relaxations would. In a rich alloy the pure host's stretch leaves the other methods under stress. The DFT code's energies are on a shifted 2×2×1 k-mesh, at a cutoff of 540 eV (510 in HSE06). Its search for lower electronic states was on for each of those points, which were closed shells, without spin.", "numerical_checks": "One arrangement in a small cell is only a sample. Along one series of AlScN the wall's energy strayed from a smooth trend by up to about 20%. Barriers hold only for the cell that is named, since in AlN eight lone defects' effects on one changed by 100% of their mean size, on average, in a cell of twice the area.", "series": ["The 180° wall on (11-20), the armchair inversion boundary, in AlN alloyed with Mg and Ti in the ratio 1:1, in arrangement 1, changing the share of its Al that is replaced", "The 180° wall on (11-20), the armchair inversion boundary, in AlN with about 50% of its Al replaced, in arrangement 1, changing the guests"], "lab_check": "No measured barrier or binding energy was found, nor any directly measured wall energy, so those are unchecked. The main method met five of six marks on walls' structure and gap, which were set beforehand. At GaN's (10-10) wall one domain's Ga layers lie 7.5 pm along c from the other's N layers, against a measured 8 ± 1 (7% less), and the wall expands by 4.7 pm, against 0 ± 4, which is the miss (1.7% of the planes' spacing; Labat et al., doi:10.1021/acsnano.5b03857). That plane is lower than (11-20), as is seen. The gap there is unchanged within 0.4%, where luminescence suggests a fall of 0.55% (arXiv:1607.04036). That met its mark only barely, so small changes of a gap shouldn't be trusted. In GaN with 31% Sc, the steps between facing columns are 2% larger for the metals, and 15% smaller for N, than those imaged in a film that its authors modelled at that share (arXiv:2312.08645).", "wall_energy_mJ_per_m2": {"r²SCAN+rVV10": 215, "r²SCAN": 206, "PBEsol": 200, "LDA": 211, "HSE06": 202}, "mean_barrier_of_the_three_steps_in_both_directions_mJ_per_m2": {"r²SCAN+rVV10": 152, "r²SCAN": 155, "PBEsol": 140, "LDA": 145, "HSE06": 155}, "agreement": "The methods agree on the sign of the wall's energy, and span 7% of the largest value. The methods agree on the sign of the mean barrier to one step of the wall, and span 10% of the largest value.", "frame": "The wall lies in the xy plane, with the domain A above it and B below, and a step moves it upwards, so that B grows. From the non-polar parent, A's cations are shifted against its anions towards +x, and B's towards −x, and at a 90° wall both towards +z as well. A row is a line of atoms along x.", "steps": [{"band": 1, "cations_in_the_rows_that_reverse": {"Al": 4, "Mg": 2, "Ti": 2}, "barrier_upwards_and_downwards_eV": {"r²SCAN+rVV10": [1.265, 1.285], "r²SCAN": [1.301, 1.312], "PBEsol": [1.225, 1.244], "LDA": [1.201, 1.249], "HSE06": [1.349, 1.346]}}, {"band": 2, "cations_in_the_rows_that_reverse": {"Mg": 2, "Al": 4, "Ti": 2}, "barrier_upwards_and_downwards_eV": {"r²SCAN+rVV10": [1.229, 1.14], "r²SCAN": [1.243, 1.158], "PBEsol": [1.12, 1.037], "LDA": [1.154, 1.055], "HSE06": [1.212, 1.137]}}, {"band": 3, "cations_in_the_rows_that_reverse": {"Al": 4, "Mg": 1, "Ti": 1}, "barrier_upwards_and_downwards_eV": {"r²SCAN+rVV10": [1.036, 0.419], "r²SCAN": [1.055, 0.439], "PBEsol": [0.919, 0.361], "LDA": [0.949, 0.384], "HSE06": [1.026, 0.411]}}], "in_r²SCAN+rVV10": {"lattice_Å": {"a": 3.23, "c": 4.997}, "shift_between_the_domains_as_a_share_of_the_pure_host's": 0.923, "wall's_area_in_the_cell_Å2": 111.8, "pure_host's_wall_energy_mJ_per_m2": 299, "bonds_and_charges": {"about": "An ion's neighbours are the counter-ions within 1.27 times the mean of its three shortest bonds.", "in_a_single_domain": {"Al": {"ions_by_number_of_neighbours": {"4": 60}, "shortest_mean_longest_bond_Å": [1.789, 1.905, 2.02], "least_and_most_Bader_charge": [2.48, 2.5]}, "N": {"least_and_most_Bader_charge": [-2.5, -1.73]}, "Mg": {"ions_by_number_of_neighbours": {"4": 30}, "shortest_mean_longest_bond_Å": [1.925, 2.054, 2.168], "least_and_most_Bader_charge": [1.69, 1.7]}, "Ti": {"ions_by_number_of_neighbours": {"4": 30}, "shortest_mean_longest_bond_Å": [1.798, 1.931, 2.037], "least_and_most_Bader_charge": [2.01, 2.06]}}, "within_2.9_Å_of_the_walls": {"Al": {"ions_by_number_of_neighbours": {"4": 32}, "shortest_mean_longest_bond_Å": [1.788, 1.9, 2.038], "least_and_most_Bader_charge": [2.49, 2.5]}, "N": {"least_and_most_Bader_charge": [-2.5, -1.79]}, "Mg": {"ions_by_number_of_neighbours": {"4": 16}, "shortest_mean_longest_bond_Å": [1.946, 2.056, 2.23], "least_and_most_Bader_charge": [1.7, 1.7]}, "Ti": {"ions_by_number_of_neighbours": {"4": 16}, "shortest_mean_longest_bond_Å": [1.816, 1.927, 2.015], "least_and_most_Bader_charge": [2.02, 2.05]}}}}, "gap_on_the_k-mesh,_which_misses_Γ,_in_a_single_domain_and_with_the_walls_eV": {"r²SCAN+rVV10": [1.87, 1.85], "HSE06": [2.78, 2.78]}, "structure_in_r²SCAN+rVV10": {"about": "The atoms within 2.9 Å of the plane where the domains were joined, in Å.", "cell": [[9.993, 0.0, 0.0], [0.0, 11.188, 0.0], [0.039, 2.756, 24.304]], "atoms": ["Mg -0.225 4.598 -2.425", "Al 2.148 6.451 -2.483", "N 0.304 6.473 -2.547", "N 2.652 4.550 -2.391", "Ti -0.252 10.210 -2.484", "Al 2.230 0.924 -2.329", "N 0.317 0.931 -2.451", "N 2.890 10.334 -2.385", "Mg 4.749 4.647 -2.405", "Al 7.192 6.474 -2.419", "N 5.380 6.530 -2.293", "N 7.665 4.611 -2.461", "Ti 4.801 10.215 -2.474", "Al 7.259 0.899 -2.481", "N 5.387 0.825 -2.591", "N 7.727 10.193 -2.462", "Al -0.282 1.806 -0.791", "Al 2.239 3.568 -0.828", "N 0.304 3.585 -0.749", "N 2.732 1.802 -0.795", "Mg -0.110 7.363 -0.867", "Ti 2.283 9.259 -0.844", "N 0.359 9.324 -0.973", "N 2.730 7.320 -0.787", "Mg 4.835 1.753 -0.827", "Al 7.206 3.628 -0.910", "N 5.313 3.690 -0.715", "N 7.790 1.878 -1.012", "Al 4.691 7.350 -0.858", "Ti 7.240 9.156 -0.829", "N 5.255 9.186 -0.805", "N 7.740 7.357 -0.786", "Mg 0.309 10.253 0.851", "Al 2.946 0.823 0.822", "N -0.146 0.969 0.831", "N 2.435 10.188 0.730", "Ti 0.393 4.532 0.857", "Al 2.856 6.381 0.847", "N -0.165 6.354 0.920", "N 2.383 4.541 0.861", "Al 5.328 10.142 0.896", "Mg 7.772 0.895 0.831", "N 4.836 0.673 0.853", "N 7.321 10.055 0.815", "Ti 5.393 4.618 0.847", "Al 7.958 6.394 0.813", "N 4.789 6.495 0.861", "N 7.389 4.588 0.784", "Al 0.357 7.316 2.437", "Mg 2.918 9.205 2.428", "N -0.302 9.062 2.399", "N 2.265 7.215 2.429", "Al 0.415 1.711 2.414", "Al 2.943 3.568 2.430", "N -0.185 3.544 2.367", "N 2.382 1.759 2.442", "Al 5.405 7.375 2.394", "Ti 7.853 9.184 2.445", "N 5.013 9.179 2.482", "N 7.302 7.267 2.381", "Mg 5.339 1.718 2.470", "Ti 7.888 3.581 2.457", "N 4.831 3.723 2.445", "N 7.377 1.841 2.614"]}, "run_times": ["r²SCAN+rVV10 relaxation of the unit cell, with starts or steps proposed by the learned potential PET-MAD, and its Berry phases (4 atoms): 26 s on 8 vCPUs (AMD EPYC).", "r²SCAN+rVV10 relaxations and elastic bands of a clean wall in the DFT code, with starts or steps proposed by the learned potential PET-MAD (60 atoms): 322 s on 8 vCPUs (AMD EPYC).", "r²SCAN+rVV10 single points, with a search for lower electronic states (60 atoms): 61 s on 8 vCPUs (AMD EPYC).", "r²SCAN+rVV10 relaxations of the alloy's two single domains, in the DFT code, with starts or steps proposed by the learned potential PET-MAD (240 atoms): 653 s on 16 vCPUs (Intel Xeon 6975P-C).", "r²SCAN+rVV10 relaxations of the alloy with the wall at one place, in the DFT code, with starts or steps proposed by the learned potential PET-MAD, 5 runs (240 atoms): 340 to 831 s each on 16 vCPUs (AMD EPYC, Intel Xeon).", "r²SCAN+rVV10 elastic bands of one step of the wall, in the DFT code, with starts or steps proposed by the learned potential PET-MAD, 3 runs (240 atoms): 2,845 to 4,370 s each on 16 vCPUs (Intel Xeon).", "r²SCAN+rVV10 single points, with a search for lower electronic states (240 atoms): 3,063 s on 16 vCPUs (Intel Xeon).", "r²SCAN relaxation of the unit cell, with starts or steps proposed by the learned potential PET-MAD, and its Berry phases (4 atoms): 22 s on 8 vCPUs (AMD EPYC).", "r²SCAN single points, with a search for lower electronic states (240 atoms): 1,960 s on 16 vCPUs (AMD EPYC).", "PBEsol relaxation of the unit cell, with starts or steps proposed by the learned potential PET-MAD, and its Berry phases (4 atoms): 20 s on 8 vCPUs (AMD EPYC).", "PBEsol single points, with a search for lower electronic states (240 atoms): 841 s on 16 vCPUs (Intel Xeon).", "LDA relaxation of the unit cell, with starts or steps proposed by the learned potential PET-MAD, and its Berry phases (4 atoms): 17 s on 8 vCPUs (AMD EPYC).", "LDA single points, with a search for lower electronic states (240 atoms): 544 s on 16 vCPUs (Intel Xeon).", "HSE06 relaxation of the unit cell, with starts or steps proposed by the learned potential PET-MAD (4 atoms): 19 s on 8 vCPUs (AMD EPYC).", "HSE06 single points, with a search for lower electronic states (240 atoms): 18,218 s on 16 vCPUs (Intel Xeon)."]}